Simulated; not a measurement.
{"property": "core-level binding energies and their shifts (XPS)", "surface": "aminated monoclinic HfO₂(001), with 3.8 bridging NH₂ and 3.8 bridging OH per nm²", "species": "HF (hydrogen fluoride), after a reaction on the surface. It is split into F (bonded to the surface's Hf) and H (bonded to the surface's N). Within the adsorbate 1 F–H bond opened. Within the slab 1 Hf–N bond opened.", "structure_from": "r²SCAN+rVV10 in our DFT code relaxed it, after a search with a learned potential. That search was for the whole adsorbate and met this product on the way, so other products may lie lower, and the barrier to it wasn't calculated. In that functional it lies at -2.19 eV from the clean slab and the free adsorbate.", "series": ["Core levels of the products of the adsorption of the hydrides of C, N, O and F on aminated monoclinic HfO₂(001), with 3.8 bridging NH₂ and 3.8 bridging OH per nm², changing the element", "Core levels of the products of the adsorption of the hydrogen halides on aminated monoclinic HfO₂(001), with 3.8 bridging NH₂ and 3.8 bridging OH per nm², changing the halogen", "Core levels of the products of the adsorption of fluorinating gases on aminated monoclinic HfO₂(001), with 3.8 bridging NH₂ and 3.8 bridging OH per nm², changing the gas", "Core levels of the products of the adsorption of HF on monoclinic HfO₂(001), changing how the surface is ended"], "slab": "The slab was cut from the bulk crystal, with 4 trilayers, of which the lowest is held. NH₃ was split on it, at places that were sought with the learned potential PET-MAD and ranked in r²SCAN+rVV10. Its back has the same ending, which is held too. Here its cell has 25 H, 8 N, 64 O, 32 Hf and F in all, on 1.06 nm², which makes 0.95 of the added species per nm². The clean face is metastable, as a rearranged form of a slab of 128 atoms lies about 0.5 eV lower in r²SCAN+rVV10.", "definition": "A binding energy is the energy that takes one electron out of that atom's core shell, with the other electrons relaxed and the nuclei held, as in the main line of an X-ray photoelectron spectrum (XPS). It counts from the clean face's vacuum level, with the substrate's own lines held where they are on the clean face, as spectra are aligned in practice. A measured spectrum counts from the sample's Fermi level, and so lies several eV lower, so it's the distances between the lines here, the substrate's included, that compare with one. A shift is this line less the other, so that a positive one is a higher binding energy. Its initial-state part is the change in the depth of the shell's Kohn–Sham level without a hole, and its final-state part is the rest, which is negative where the hole is better screened. Satellites, multiplets and vibrations are left out.", "method": "Plane-wave PAW DFT in VASP 6.6.1, in r²SCAN, HSE06 and PBEsol, all on that one structure, with a cutoff of 450 eV, real-space projectors, Gaussian smearing of 0.05 eV, the Γ point, and the Coulomb kernel cut off across the vacuum. The PAW files are H, N_GW, O, Hf_sv_GW and F. Each energy is the difference of two self-consistent total energies, with and without the hole (ΔSCF). The hole is spherical and has no spin, and the rest of the core is frozen. The runs have no spin. The electron leaves the slab. Our own classical correction turns the thin slab, with a hole in every cell, into a thick solid with one hole. It treats the hole as a charge in a layered dielectric (after Komsa and Pasquarello, Phys. Rev. Lett. 110, 095505, 2013), whose permittivity is the slab's own answer to a field in r²SCAN. With a hole the bands' fillings are held, with few or no empty bands, so VASP's warnings of too few bands and of their order are expected. The energy is minimised until a step gains under 3 meV, or for at most 16 steps (twice, if those still gain over 30), in PBEsol from the ground state's orbitals, and then in each other functional from the last one's. That aims at the state which grows out of the ground state, though where the hole pulls an empty level down, electrons can drift into it. Charges are Bader's, from critic2, and count the hole's own. They're only a rough guide to a shift, since a hole makes its atom's basin swell, and the border between two atoms of one element moves easily. So a species' gain of Bader electrons overstates what the hole draws from the slab, most of all where its atom is bonded to the surface. A bond here is a distance within about 0.4 Å of the sum of two covalent radii.", "scale": "The calculation gives only differences, so each functional is made to match one measured line of each element, which no shift depends on: F 1s at 694.31 eV in HF gas (as given by Beach, 1985); Hf 4f7/2 at 14.2 eV from the Fermi level in hafnium (as given by the X-Ray Data Booklet), with HSE06 made to match r²SCAN on HfCl4 gas instead; N 1s at 405.52 eV in NH3 gas (as given by Jana and Herbert, 2023); O 1s at 539.9 eV in H2O gas (as given by Ozaki et al., 2016). ", "known_errors": "Our lab check was on OH, water and small molecules on oxides, half of them on TiO₂. r²SCAN missed 14 measured shifts between two lines of one element in one sample by 0.30 eV on average, or 11% of their mean size (HSE06 by 0.31 eV and PBEsol by 0.29 eV), and by 1.1 at most, and had the right sign in 14 of the 14 of 0.2 eV or more. It missed 4 distances between lines of unlike elements by 0.34 eV on average, or 0.16% (HSE06 by 0.26 eV and PBEsol by 0.53 eV), and by 0.5 at most. That met our own marks. It had no case like this one, with such a species on this sort of substrate, so these values' errors may be larger. A transition metal's own line in a compound is less sure: r²SCAN missed 6 measured shifts of Ti, Cr, Fe and Co between gases by 0.45 eV on average, or 18% (HSE06 by 0.30 eV). The scale of Hf is set in a metallic crystal, and carries over to other materials less well. On such scales r²SCAN's binding energies of gases were off from measurements by -0.1 to +0.1 eV for Sn, -1.2 to -0.3 eV for Ti, -1.1 to -0.3 eV for Cr, +0.3 to +0.4 eV for Fe and +0.2 to +0.9 eV for Co (at most 0.3%), and no other element was tested. A distance between such a line and another element's has that error too, and shifts between like compounds should be surer. On the molecules by which we chose the PAW files, r²SCAN's shifts differed on average from those of all-electron PySCF, whose whole core relaxes, by 0.03 eV for F (3%; 8 molecules; 0.01 eV in the final-state part alone), 0.04 eV for Hf (2%; 3 molecules; 0.25 eV in the final-state part alone), 0.04 eV for N (1%; 8 molecules; 0.02 eV in the final-state part alone) and 0.03 eV for O (2%; 8 molecules; 0.05 eV in the final-state part alone). In tests on a few insulators and semiconductors, a line moved by 0.03 eV on average and 0.16 at most with the holes twice as far apart, at the same coverage (21 holes, in PBEsol); by 0.03 eV on average and 0.10 at most with a thicker slab (9 holes, in PBEsol); by 0.01 eV on average and 0.08 at most with a finer k-mesh (15 holes, in PBEsol); by 0.03 eV on average and 0.13 at most with a cutoff of 600 eV and exact projectors (9 holes, in r²SCAN). Between our thin slabs of one compound, the distance of the substrate's own lines from each other varies by up to about 0.4 eV (0.7 in SrTiO₃). No shift of a surface species from a free molecule was checked against measurements, and such a one also has the error of the face's vacuum level. The lines are for this coverage, and include the field of the species in the other cells. In three PBEsol tests outside metals, a quarter of the coverage moved a line by 0.14 to 0.37 eV, or 14 to 27% of the species' change to the vacuum level. A line also depends on its structure: bonds 0.02 Å shorter moved one molecule's Hf 4f by 0.22 eV.", "substrate": {"about": "Its own lines are of a hole on one atom near the clean slab's middle, which is only 5 Å under its outermost atoms, moved by their initial-state shifts to the mean of that element's atoms there.", "binding_energy_eV": {"Hf 4f7/2": {"r²SCAN": 20.8, "HSE06": 20.77, "PBEsol": 20.41}, "O 1s": {"r²SCAN": 534.71, "HSE06": 534.7, "PBEsol": 534.81}}, "standard_deviation_of_those_atoms'_levels_in_r²SCAN_eV": {"Hf": 0.02, "O": 0.16}, "electronic_permittivity_in_the_slab's_middle_in_r²SCAN": 4.3, "change_of_the_vacuum_level_from_the_clean_face's_in_r²SCAN_eV": -0.36}, "lines": [{"line": "F 1s", "atom": "F1", "which_is": "F, bonded to 2 Hf of the surface", "atoms_like_it_with_itself": 1, "bond_lengths_ang": {"surface Hf": [2.13, 2.17]}, "height_over_the_clean_face's_outermost_heavy_atom_ang": -0.2, "binding_energy_eV": {"r²SCAN": 689.32, "HSE06": 689.25, "PBEsol": 689.29}, "shifts": [{"from": "free HF's F bonded to H", "eV": {"r²SCAN": -4.99, "HSE06": -5.06, "PBEsol": -5.02}, "initial-state_part_in_r²SCAN_eV": -1.35, "final-state_part_in_r²SCAN_eV": -3.64}], "in_r²SCAN": {"bader_charge_without_and_with_the_hole_e": [-0.77, -0.01], "species'_gain_of_bader_electrons_with_the_hole": 0.25, "correction_for_the_hole's_images_already_included_eV": 3.06}}, {"line": "Hf 4f7/2", "atom": "Hf2", "which_is": "surface Hf bonded to 6 O, and to F of the species", "atoms_like_it_with_itself": 1, "bond_lengths_ang": {"O": [2.01, 2.05, 2.15, 2.2, 2.2, 2.26], "species F": [2.17]}, "height_over_the_clean_face's_outermost_heavy_atom_ang": -1.6, "binding_energy_eV": {"r²SCAN": 21.05, "HSE06": 21.03, "PBEsol": 20.65}, "shifts": [{"from": "the substrate's own line", "eV": {"r²SCAN": 0.24, "HSE06": 0.26, "PBEsol": 0.24}, "initial-state_part_in_r²SCAN_eV": 0.04, "final-state_part_in_r²SCAN_eV": 0.2}], "in_r²SCAN": {"bader_charge_without_and_with_the_hole_e": [2.66, 2.81], "correction_for_the_hole's_images_already_included_eV": 2.92}}, {"line": "N 1s", "atom": "N3", "which_is": "surface N bonded to 3 H and Hf", "atoms_like_it_with_itself": 1, "bond_lengths_ang": {"H": [1.01, 1.02, 1.02], "Hf": [2.38]}, "height_over_the_clean_face's_outermost_heavy_atom_ang": 1.0, "binding_energy_eV": {"r²SCAN": 405.15, "HSE06": 405.19, "PBEsol": 405.05}, "in_r²SCAN": {"bader_charge_without_and_with_the_hole_e": [-1.27, -1.33], "correction_for_the_hole's_images_already_included_eV": 3.31}}, {"line": "Hf 4f7/2", "atom": "Hf4", "which_is": "surface Hf bonded to 5 O and N, and to F of the species", "atoms_like_it_with_itself": 1, "bond_lengths_ang": {"O": [2.0, 2.05, 2.11, 2.16, 2.23], "N": [2.38], "species F": [2.13]}, "height_over_the_clean_face's_outermost_heavy_atom_ang": -1.2, "binding_energy_eV": {"r²SCAN": 20.88, "HSE06": 20.85, "PBEsol": 20.49}, "shifts": [{"from": "the substrate's own line", "eV": {"r²SCAN": 0.08, "HSE06": 0.08, "PBEsol": 0.08}, "initial-state_part_in_r²SCAN_eV": -0.15, "final-state_part_in_r²SCAN_eV": 0.23}], "in_r²SCAN": {"bader_charge_without_and_with_the_hole_e": [2.63, 2.79], "correction_for_the_hole's_images_already_included_eV": 2.97}}], "agreement_of_the_functionals": {"shifts_whose_sign_they_agree_on": 2, "shifts_whose_sign_they_disagree_on": 0, "other_shifts_within_0.1_eV_of_zero_in_one_or_more": 1, "their_mean_span": "0.03 eV, or 2% of the shifts' mean size"}, "clean_face's_top_atoms'_binding_energies_in_r²SCAN_eV": ["N bonded to 2 H and 2 Hf, 0.0 Å deep: 402.16", "Hf bonded to 5 O and N, 1.3 Å deep: 20.60", "Hf bonded to 6 O and N, 1.6 Å deep: 20.81"], "structure": {"about": "In Å, with z along the outward normal. The atoms with lines are numbered, and the rest of the species and the slab's nearest atoms follow.", "cell_ang": [[10.179, 0.0, 0.0], [0.0, 10.368, 0.0], [0.0, 0.0, 24.0]], "atoms": ["F1 0.00 0.00 0.00", "Hf2 -1.26 -1.03 -1.43", "N3 1.58 2.06 1.13", "Hf4 0.81 1.64 -1.09", "H 0.93 2.65 1.63", "H 2.53 2.42 1.20", "H 1.57 1.14 1.58", "O -0.74 2.59 -0.27", "O -0.62 -2.54 -0.26", "O -3.05 -2.00 -1.67", "O 2.01 3.20 -1.65", "O 0.26 0.16 -2.48", "O -2.43 0.62 -0.70", "O 2.69 0.59 -0.83", "O -2.03 -0.34 -3.37", "O -0.22 2.67 -2.76", "O -0.24 -2.52 -2.79", "H -1.81 1.34 -0.38", "H 3.30 1.30 -0.51", "H 0.77 -5.82 0.42", "H -1.79 6.56 -0.39", "O 4.43 2.58 -0.25", "Hf -1.28 4.14 -1.42", "Hf 0.80 -3.57 -1.17", "O 2.05 -2.03 -1.69", "Hf -3.73 -1.41 -3.69", "Hf 1.34 3.78 -3.68", "Hf 1.35 -1.40 -3.68"]}, "run_times": ["the ground state of a slab in VASP, in PBEsol and then r²SCAN and then HSE06, with its answer to a field (130 atoms): 1,433 s on 16 vCPUs (Intel Xeon).", "a core hole of a slab in VASP, in PBEsol and then r²SCAN and then HSE06, 4 runs (130 atoms): 1,211 to 2,016 s each on 16 vCPUs (AMD EPYC, Intel Xeon)."]}